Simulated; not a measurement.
{"formula": "LaMg2PtGe", "space_group": "I4mm", "property": "Bader charges", "method": {"name": "r²SCAN, with Bader's analysis of the density", "program": "our DFT code", "known_error": "In our tests on over 100 crystals, our DFT code's and VASP's mean charges of an element differed by 0.01 e in the median, and by about 0.3 e at most, in perchlorates, where our DFT code's match a calculation with all the electrons."}, "notes": ["A Bader charge is not an oxidation state: in a salt it's usually smaller, and in an alloy it also counts how the atoms share the space.", "Our own script averages the atoms' charges, and gives any maximum of the density on a bond between two like atoms of a non-metal or metalloid to those atoms.", "Electrons between the atoms, as in an electride, count as an atom's unless the density has a maximum there.", "The values leave out spin–orbit coupling."], "values": {"mean_charges_e": {"La": 1.59, "Mg": 1.5, "Pt": -2.61, "Ge": -1.98}, "mean_basin_volumes_Å3": {"La": 23.2, "Mg": 6.8, "Pt": 38.7, "Ge": 33.6}}, "structure": {"cell": {"a": 4.291, "c": 11.852}, "sites": [["La", "2a", 0, 0, 0], ["Mg", "4b", 0, 0.5, 0.2447], ["Pt", "2a", 0, 0, 0.381], ["Ge", "2a", 0, 0, 0.5949]], "relaxed_in": "r²SCAN", "starting_structure": "a calculated one from the Open Quantum Materials Database"}, "ground_state": {"method": "r²SCAN", "program": "our DFT code", "energy_above_hull_meV_per_atom": 0, "magnetic_order": "none"}, "run_times": {"this_property": ["Our DFT code, r²SCAN single point with Bader charges (5 atoms, 864 k-points): 18 s on 4 vCPUs (AMD EPYC)."]}}